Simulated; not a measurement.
{"material": "amorphous SiO₂/largely crystalline HfO₂ with an oxide layer of 75% Nb and 25% Y", "family": "dipole layers between amorphous silica and largely crystalline hafnia", "design": {"dopant": "Y", "codopant": "Nb", "share": 75}, "added_cations_1e14_per_cm2": {"Nb": 5.44, "Y": 1.81}, "method": "Learned potentials made this structure. NEP89 quenched the two films, and PET-MAD relaxed them, and then, with every mass set to 25 u, melted the middle of the stack at 5000 K, held it at 3200 K for 4.5 ps, cooled it to 1400 K in 9 ps and then to 100 K, and relaxed it. r²SCAN at 500 eV (PAW, Γ point, dipole correction) then relaxed it for up to 12 steps, towards 0.12 eV/Å. Atoms tagged 0 stayed where the potentials put them, and those tagged 2 moved as one body. The undoped stacks' and crystalline oxides' values were calculated beforehand in the DFT code, with the same PAW files. A threshold shift is the vacuum step of a blank, which is the same stack with a layer of HfO₂, less this stack's.", "check_against_measurements": "This method missed its check: for six elements, differences between mean shifts were 0.32 V off, where 0.25 was allowed and predicting no change gives 0.44. That supports a large change's direction, and not its size. The other quantities are unchecked. No measured shift was compared for Nb. Measured with Y alone, in other stacks: −0.14 V for 0.1 nm of its oxide, and −0.22 V for 0.7 nm (Zheng et al., IEEE Transactions on Electron Devices, 2022).", "limits": "There is no silicon channel, gate metal or fixed charge, and the layer was put at the interface by hand. The potentials have no explicit long-range electrostatics. PET-MAD's energies favour large dipoles more than r²SCAN's do, so it probably exaggerates differences between layers. The slab's free faces can set its gap. The melt's height is fixed by an assumed volume for each oxide, which the added thickness mostly repeats.", "note": "This is one small glass. Its step scatters from glass to glass by 0.6 to 1.2 V, depending on the layer, so only the mean of many is a prediction. A state's shares are as the DFT code divides it among the atoms, and another division would give other shares.", "zero_of_the_shifts": "The blank only adds HfO₂ to HfO₂, which should shift nothing, yet its vacuum step lies 0.26 ± 0.05 V from that of the stack with no layer, for an unknown cause. So the zero of these shifts is unsure by about that much, and those from the blank were mostly more negative than the measured ones. This layer's mean shift is negative from the blank and positive from the stack with no layer, so the calculation doesn't show which way it moves a threshold.", "threshold_shift_of_all_cells_V": {"mean": -0.268, "standard_error": 0.062, "cells": 126, "mean_from_the_stack_with_no_layer": 0.007}, "r2SCAN": {"vacuum_step_hafnia_less_silica_eV": -1.727, "slab_gap_eV": 2.913, "highest_filled_state_shares": {"O": 0.94, "Si": 0.01, "Hf": 0.05, "Nb": 0.0, "Y": 0.0}, "lowest_empty_state_shares": {"O": 0.31, "Si": 0.01, "Hf": 0.03, "Nb": 0.65, "Y": 0.0}, "threshold_shift_V": -0.049, "largest_force_left_eV_per_angstrom": 0.109, "dopants": {"Nb": {"effective_coordination_number": 4.59, "oxygen_bond_angstrom": 1.926, "share_of_its_oxygens_on_Si": 0.31, "share_of_its_oxygens_on_Hf": 0.58}, "Y": {"effective_coordination_number": 5.44, "oxygen_bond_angstrom": 2.257, "share_of_its_oxygens_on_Si": 0.36, "share_of_its_oxygens_on_Hf": 0.55}}, "Si_O_Si_bridges": 41, "oxygens_on_one_Si": 14, "O_O_bonds": 0}, "structure_from_the_learned_potentials": {"cell_angstrom": [10.5, 10.5, 30.0], "elements": "O O Si O Si Si Si O O O O Si O O O O O O O Si O Si O Si O Si Si O O Si O Si O O O O O Si O O Si O Si Si O O Si O O O O Si Si O O O Si O Si O O O O O O O O Si O Si Si O O O O O Hf O O Hf Hf Hf O O Hf O O O O O Hf O O Hf Hf Hf Hf O O O O O Hf O Hf O O O Hf O O O O O O O Hf Hf Hf Hf Hf O Hf Hf O O O O O O Hf O O Hf O O O Hf O O Hf O O O O O O O Nb O O O O O O Nb O O O O O Y O Nb Nb Nb Y O O Nb", "tags": "10101110010010010110101010010010010000111011101000000100111001110110001011212111111121122221121212111121122121122222111111212111111121111221111111111111111111111111111111", "positions_angstrom": [[3.62, 1.177, 9.964], [4.858, 1.587, 7.656], [4.934, 6.812, 9.516], [4.294, 5.002, 6.734], [9.756, 6.371, 11.33], [2.668, 0.942, 11.259], [2.418, 1.55, 17.79], [9.667, 4.363, 6.139], [8.791, 8.791, 8.282], [2.495, 9.918, 11.752], [9.619, 6.216, 7.802], [8.195, 3.984, 6.76], [4.155, 5.751, 10.455], [8.882, 0.385, 5.187], [7.023, 5.058, 6.403], [7.633, 3.069, 10.936], [2.601, 3.229, 5.923], [2.307, 7.543, 12.891], [6.946, 2.088, 13.507], [2.325, 1.642, 6.024], [4.451, 1.423, 15.121], [7.65, 1.052, 6.033], [6.941, 7.608, 14.487], [9.894, 7.629, 8.538], [7.101, 8.997, 12.263], [5.708, 5.776, 6.991], [1.197, 8.036, 6.263], [7.334, 5.208, 14.035], [0.794, 8.129, 7.86], [0.125, 5.529, 6.708], [5.593, 7.899, 10.499], [8.999, 10.402, 8.288], [2.305, 1.253, 7.627], [3.104, 5.04, 12.691], [0.942, 1.291, 5.281], [7.701, 0.554, 7.585], [5.988, 5.991, 8.579], [3.509, 1.893, 8.533], [1.196, 1.34, 10.827], [10.06, 4.635, 16.448], [4.546, 5.358, 11.959], [0.524, 9.231, 5.41], [5.746, 8.203, 12.102], [2.969, 9.031, 13.018], [4.098, 1.607, 17.674], [8.339, 3.732, 8.356], [1.781, 6.02, 12.94], [3.242, 3.494, 8.543], [4.696, 9.592, 7.099], [5.389, 7.23, 6.33], [7.774, 2.646, 5.98], [4.857, 0.524, 6.398], [4.173, 8.086, 7.007], [8.809, 5.256, 10.623], [3.883, 7.493, 8.501], [3.593, 0.827, 5.415], [8.693, 3.785, 9.927], [9.363, 9.813, 14.976], [8.185, 6.623, 14.123], [1.544, 5.079, 7.368], [6.196, 0.616, 5.5], [9.441, 1.141, 12.238], [3.373, 1.884, 12.405], [9.983, 7.476, 10.164], [0.556, 6.672, 5.642], [9.327, 0.421, 9.767], [0.714, 5.801, 11.739], [10.387, 0.167, 5.767], [2.803, 8.039, 6.146], [2.924, 4.26, 7.138], [10.088, 1.425, 10.814], [10.269, 0.291, 7.378], [7.204, 2.638, 20.318], [8.451, 1.055, 21.953], [6.029, 4.46, 22.989], [5.003, 2.793, 21.409], [1.754, 6.206, 23.966], [4.979, 6.205, 21.547], [9.978, 10.121, 19.858], [1.578, 6.273, 20.24], [6.301, 5.897, 18.559], [4.668, 8.752, 19.074], [1.918, 2.997, 14.589], [8.476, 7.929, 21.898], [9.439, 0.957, 23.743], [7.391, 5.985, 20.348], [2.79, 9.244, 18.346], [6.027, 0.959, 22.996], [8.225, 2.707, 24.09], [3.083, 7.958, 23.927], [6.917, 6.212, 22.371], [6.463, 6.318, 16.621], [4.043, 7.591, 15.388], [1.754, 9.703, 23.969], [4.072, 7.88, 22.178], [6.917, 2.708, 22.371], [8.857, 4.488, 19.984], [8.223, 6.202, 24.086], [9.397, 6.456, 18.57], [0.454, 7.967, 20.145], [9.014, 6.845, 12.726], [0.14, 5.046, 20.5], [9.441, 4.458, 23.731], [5.015, 9.513, 17.147], [5.279, 2.236, 19.386], [3.079, 0.956, 23.917], [0.002, 2.7, 23.027], [4.469, 6.822, 18.601], [6.917, 9.71, 22.374], [8.408, 4.342, 21.994], [2.495, 6.212, 22.125], [8.222, 9.704, 24.096], [0.001, 6.205, 23.03], [0.001, 9.703, 23.039], [6.026, 7.959, 22.998], [0.714, 4.453, 24.803], [3.909, 4.454, 22.047], [3.992, 1.004, 22.093], [10.308, 10.275, 16.531], [8.792, 2.931, 17.182], [5.284, 6.104, 15.046], [9.153, 6.853, 15.464], [9.439, 7.958, 23.739], [8.882, 8.312, 19.787], [3.081, 4.459, 23.915], [7.771, 4.424, 18.193], [9.494, 2.751, 19.11], [2.395, 9.988, 21.982], [9.327, 8.65, 17.566], [1.078, 5.526, 14.312], [3.018, 9.034, 16.242], [5.038, 9.5, 21.393], [0.714, 0.958, 24.813], [8.445, 0.985, 19.696], [4.801, 4.128, 14.465], [10.01, 2.196, 15.659], [5.018, 4.151, 18.635], [1.753, 2.705, 23.964], [0.713, 7.952, 24.811], [6.822, 7.977, 18.715], [1.62, 9.717, 20.029], [8.973, 0.841, 17.618], [6.538, 0.962, 18.462], [2.682, 2.685, 22.16], [4.575, 9.045, 12.814], [2.577, 9.708, 14.417], [2.209, 3.2, 17.663], [10.022, 2.934, 10.165], [3.68, 2.732, 14.071], [9.379, 3.796, 13.444], [1.036, 8.284, 16.484], [3.014, 4.787, 20.08], [6.944, 2.493, 16.387], [3.858, 5.248, 16.432], [4.091, 0.815, 20.083], [3.172, 4.811, 18.024], [6.787, 10.411, 15.452], [3.081, 8.073, 20.407], [5.612, 4.171, 12.056], [5.287, 6.632, 12.737], [1.578, 6.065, 18.083], [7.254, 8.488, 16.515], [1.81, 0.579, 16.597], [0.146, 3.792, 14.791], [10.356, 6.803, 17.014], [7.375, 3.604, 12.741], [8.038, 0.04, 13.411], [7.493, 9.774, 20.386], [1.666, 1.029, 19.118], [5.802, 1.036, 16.509]]}, "structure_after_r2SCAN": {"cell_angstrom": [10.5, 10.5, 30.0], "elements": "O O Si O Si Si Si O O O O Si O O O O O O O Si O Si O Si O Si Si O O Si O Si O O O O O Si O O Si O Si Si O O Si O O O O Si Si O O O Si O Si O O O O O O O O Si O Si Si O O O O O Hf O O Hf Hf Hf O O Hf O O O O O Hf O O Hf Hf Hf Hf O O O O O Hf O Hf O O O Hf O O O O O O O Hf Hf Hf Hf Hf O Hf Hf O O O O O O Hf O O Hf O O O Hf O O Hf O O O O O O O Nb O O O O O O Nb O O O O O Y O Nb Nb Nb Y O O Nb", "tags": "10101110010010010110101010010010010000111011101000000100111001110110001011212111111121122221121212111121122121122222111111212111111121111221111111111111111111111111111111", "positions_angstrom": [[3.63, 1.119, 9.931], [4.858, 1.587, 7.656], [4.91, 6.781, 9.51], [4.294, 5.002, 6.734], [9.709, 6.29, 11.295], [2.679, 0.802, 11.2], [2.308, 1.218, 17.74], [9.667, 4.363, 6.139], [8.791, 8.791, 8.282], [2.545, 9.776, 11.686], [9.619, 6.216, 7.802], [8.195, 3.984, 6.76], [4.074, 5.712, 10.387], [8.882, 0.385, 5.187], [7.023, 5.058, 6.403], [7.63, 2.92, 10.845], [2.601, 3.229, 5.923], [2.281, 7.406, 12.79], [6.896, 1.915, 13.401], [2.325, 1.642, 6.024], [4.34, 1.191, 15.077], [7.65, 1.052, 6.033], [6.814, 7.375, 14.425], [9.894, 7.629, 8.538], [7.101, 8.855, 12.294], [5.708, 5.776, 6.991], [1.197, 8.036, 6.263], [7.261, 5.015, 13.926], [0.794, 8.129, 7.86], [0.125, 5.529, 6.708], [5.568, 7.828, 10.529], [8.999, 10.402, 8.288], [2.305, 1.253, 7.627], [3.056, 4.91, 12.622], [0.942, 1.291, 5.281], [7.701, 0.554, 7.585], [5.988, 5.991, 8.579], [3.509, 1.893, 8.533], [1.209, 1.23, 10.809], [10.043, 4.453, 16.36], [4.479, 5.234, 11.858], [0.524, 9.231, 5.41], [5.74, 8.062, 12.141], [2.955, 8.873, 12.969], [3.981, 1.229, 17.618], [8.339, 3.732, 8.356], [1.735, 5.894, 12.87], [3.242, 3.494, 8.543], [4.696, 9.592, 7.099], [5.389, 7.23, 6.33], [7.774, 2.646, 5.98], [4.857, 0.524, 6.398], [4.173, 8.086, 7.007], [8.75, 5.179, 10.605], [3.883, 7.493, 8.501], [3.593, 0.827, 5.415], [8.704, 3.711, 9.912], [9.367, 9.564, 14.902], [8.093, 6.44, 14.044], [1.544, 5.079, 7.368], [6.196, 0.616, 5.5], [9.487, 1.065, 12.247], [3.392, 1.715, 12.368], [9.943, 7.429, 10.162], [0.556, 6.672, 5.642], [9.316, 0.401, 9.771], [0.665, 5.696, 11.67], [10.387, 0.167, 5.767], [2.803, 8.039, 6.146], [2.924, 4.26, 7.138], [10.104, 1.375, 10.816], [10.269, 0.291, 7.378], [7.102, 2.221, 20.205], [8.391, 0.677, 21.839], [5.948, 4.05, 22.872], [4.907, 2.385, 21.297], [1.673, 5.796, 23.849], [4.9, 5.791, 21.429], [9.94, 9.774, 19.681], [1.514, 5.912, 20.135], [6.192, 5.516, 18.458], [4.591, 8.366, 18.993], [1.798, 2.811, 14.438], [8.388, 7.527, 21.786], [9.358, 0.547, 23.627], [7.278, 5.578, 20.244], [2.695, 8.886, 18.249], [5.946, 0.549, 22.88], [8.144, 2.297, 23.974], [3.003, 7.548, 23.811], [6.836, 5.802, 22.254], [6.362, 6.004, 16.529], [3.886, 7.228, 15.308], [1.673, 9.293, 23.853], [3.999, 7.459, 22.066], [6.836, 2.298, 22.255], [8.807, 4.163, 19.865], [8.142, 5.792, 23.97], [9.333, 6.095, 18.528], [0.377, 7.61, 20.11], [8.954, 6.736, 12.689], [0.082, 4.684, 20.427], [9.36, 4.048, 23.614], [4.923, 9.156, 17.037], [5.19, 1.832, 19.282], [2.999, 0.545, 23.8], [-0.078, 2.289, 22.911], [4.34, 6.418, 18.472], [6.836, 9.299, 22.258], [8.334, 3.94, 21.87], [2.427, 5.811, 22.017], [8.142, 9.293, 23.98], [-0.079, 5.795, 22.914], [-0.08, 9.293, 22.922], [5.946, 7.549, 22.881], [0.633, 4.043, 24.687], [3.823, 4.052, 21.926], [3.901, 0.622, 21.984], [10.23, 9.832, 16.524], [8.68, 2.621, 17.049], [5.203, 5.805, 14.947], [9.016, 6.614, 15.404], [9.358, 7.548, 23.623], [8.843, 7.967, 19.7], [3.001, 4.049, 23.799], [7.707, 4.116, 18.058], [9.399, 2.43, 18.996], [2.334, 9.583, 21.882], [9.168, 8.293, 17.512], [1.018, 5.401, 14.238], [2.919, 8.684, 16.162], [5.008, 9.025, 21.219], [0.633, 0.548, 24.696], [8.388, 0.64, 19.555], [4.819, 3.858, 14.265], [9.77, 2.126, 15.414], [4.946, 3.759, 18.545], [1.672, 2.294, 23.847], [0.632, 7.542, 24.694], [6.66, 7.605, 18.66], [1.563, 9.36, 19.932], [8.928, 0.562, 17.47], [6.46, 0.567, 18.338], [2.588, 2.273, 22.042], [4.569, 8.89, 12.873], [2.514, 9.487, 14.386], [2.118, 2.861, 17.572], [10.051, 2.893, 10.182], [3.594, 2.519, 14.036], [9.327, 3.731, 13.235], [0.93, 7.921, 16.425], [2.938, 4.396, 19.975], [6.815, 2.184, 16.323], [3.807, 4.831, 16.304], [4.059, 0.347, 19.991], [3.108, 4.464, 17.921], [6.72, 10.113, 15.36], [3.002, 7.68, 20.298], [5.556, 4.05, 11.851], [5.232, 6.466, 12.684], [1.522, 5.704, 18.007], [7.109, 8.174, 16.469], [1.639, 0.266, 16.575], [0.046, 3.644, 14.597], [10.249, 6.413, 16.931], [7.259, 3.447, 12.621], [8.077, -0.086, 13.38], [7.469, 9.419, 20.278], [1.63, 0.713, 19.112], [5.704, 0.701, 16.408]]}, "run_times": ["melt and quench of 2 cells with the learned potential PET-MAD, 64 runs (170 atoms): 3,307 to 7,091 s each on 4 vCPUs (AMD EPYC, Intel Xeon).", "r²SCAN relaxation, 127 runs (170 atoms): 112 to 1,051 s each on 16 vCPUs (AMD EPYC, Intel Xeon).", "HSE06 single point, 4 runs (170 atoms): 429 to 949 s each on 16 vCPUs (AMD EPYC, Intel Xeon)."]}